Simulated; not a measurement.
{"formula": "SrRh2GaSn", "space_group": "P4/nmm", "property": "electric field gradients and quadrupole couplings", "method": {"name": "r²SCAN", "program": "dft", "known_error": "In our tests on 74 crystals, 83 quadrupole couplings of various elements lay typically 10% from the measured ones, and within 25% four times in five, though small ones can be far off."}, "notes": ["The gradients are for atoms at rest. Vzz is the tensor's principal value of largest size. A coupling is the size of eQVzz/h, for the isotope's tabulated quadrupole moment Q (Stone, IAEA, INDC(NDS)-0833, 2021). A site's number counts its element's sites in the structure's order.", "Spin–orbit coupling is left out, which can move the gradients at and beside Sn. In our tests it moved some heavy elements' by next to nothing, and Bi's in Bi₂Se₃ by over half."], "caution": "Some of these results are doubtful; see the notes after them.", "structure": {"origin_choice": 2, "cell": {"a": 4.47, "c": 10.32}, "sites": [["Sr", "2c", 0.25, 0.25, 0.2534], ["Rh", "2a", 0.75, 0.25, 0], ["Rh", "2c", 0.25, 0.25, 0.6066], ["Ga", "2b", 0.75, 0.25, 0.5], ["Sn", "2c", 0.25, 0.25, 0.8652]], "relaxed_in": "r²SCAN", "starting_structure": "a calculated one from the Open Quantum Materials Database"}, "values": {"sites": {"Sr": {"Vzz_1e21_V_per_m2": -1.44, "asymmetry": 0.0, "isotope": "87Sr", "quadrupole_coupling_size_MHz": 10.6, "highest_NQR_line_MHz": 1.77}, "Rh1": {"Vzz_1e21_V_per_m2": 1.42, "asymmetry": 0.0}, "Rh2": {"Vzz_1e21_V_per_m2": -3.83, "asymmetry": 0.0}, "Ga": {"Vzz_1e21_V_per_m2": 4.11, "asymmetry": 0.0, "Vzz_axis": "along c", "isotope": "69Ga", "quadrupole_coupling_size_MHz": 17.0, "highest_NQR_line_MHz": 8.5}, "Sn": {"Vzz_1e21_V_per_m2": -5.33, "asymmetry": 0.0}}}, "ground_state": {"method": "r²SCAN", "program": "dft", "energy_above_hull_meV_per_atom": 19, "magnetic_order": "none"}, "notes_on_the_results": {"notes": ["By Löwdin's projections, Ga's p orbital along the axis of Vzz holds 0.66 electrons, and the two across it 0.67 each on average. These counts move charge from anions to cations, so they compare only between sites with like neighbours, and to about 0.03 electron. In our tests an imbalance of under 0.2 electron followed the gradient poorly.", "At Sr, Rh1, Rh2 and Sn, a coarser mesh of k-points may change the gradient by up to a quarter, or by 0.04 × 10²¹ V/m² where it is small."]}, "run_times": {"this_property": ["r²SCAN single point with electric field gradients, 2 runs (10 atoms): 12 s (968 k-points) and 20 s (1,960 k-points) on 16 vCPUs (AMD EPYC).", "r²SCAN single point (10 atoms, 432 k-points): 33 s on 4 vCPUs (AMD EPYC).", "Together these used 11 vCPU-minutes."]}}